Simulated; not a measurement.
{"step": "cyclo[CH2CH2CH2CH2CH]* → cyclo[CH2CH2CH2CHCH]* + H*", "face": "Ir(100)", "about": "Part of a network of reactions for the thermal atomic layer deposition of Ir on itself. The slab was cut from the crystal at rev-vdW-DF2's lattice (a = 3.859 Å), and is 7.7 Å thick, with its lowest 60% of atoms held. In rev-vdW-DF2 its surface energy is 22% above that of the lowest face that was tried, (111). In rev-vdW-DF2's tests of this slab with Cl, CO and an adatom, a finer k-mesh than the energies' moved an energy of adsorption by up to 0.009 eV (0.5%), a wider cell (where the site was the same) by 0.02 eV (0.9%), and more held layers by 0.06 eV (3.3%), where the percentages are of those energies' mean size. This face is as it was cut. A real clean Ir(100) takes on a denser, nearly hexagonal top layer, which many adsorbates undo, and which wasn't calculated.", "method": "Plane-wave PAW DFT in our DFT code. rev-vdW-DF2 made the structures and vibrations, from starts that learned potentials proposed, and r²SCAN+rVV10, optB88-vdW and RPBE are single points on those structures. optB88-vdW is close kin to rev-vdW-DF2, so their agreement shows little, and RPBE has no dispersion, so it binds large fragments too weakly. A star marks what is adsorbed. Each fragment is alone in its cell on a clean face, where a film that grows is crowded and rough. Energies are electronic, with no zero-point energy unless they say so. The slab is Ir80, with its lowest 48 atoms held, in a cell of 1.19 nm² by 25 Å, with a dipole correction. Its k-mesh is 2×2 shifted for structures and 3×3 shifted for energies, which are extrapolated from a Gaussian smearing of 0.2 eV. Each energy had a search for lower electronic states. rev-vdW-DF2's also tested for a magnet, and the other methods have spin only where it found one. Wavenumbers are with the slab held still, so by the reduced mass the stretch of a bond to one of its atoms is too low, by up to about half where that atom is much the lighter. Reactants and products are each at their lowest found, and apart, from runs that aren't among those timed here. Atoms count as bonded within 1.22 times the sum of their covalent radii plus 0.1 Å, and hollows of different stacking aren't told apart.", "search": "The learned potential PET-MAD began 18 scans and 40 guesses with the bonds half made, and refined the lowest, which it also tried at 24 other places. Another learned potential climbed from 32 copies of the lowest tops. DFT tried 3 of the lowest paths, and a lower one may exist. Moves between sites and conformers are taken to be faster than the step. One calculator jumped between all these structures, which is the likely cause of any warning on its trajectory's energy.", "known_errors": ["Against 15 barriers of small molecules on Ru, Rh, Ir and NiAl, derived from measurements (three are those of functionals that match molecular beams, one of them RPBE), the mean absolute error was 0.41 eV (46% of the mean size) in rev-vdW-DF2, 0.50 (55%) in r²SCAN+rVV10, 0.35 (39%) in optB88-vdW and 0.16 (18%) in RPBE. On average rev-vdW-DF2 put the 7 from the gas 0.56 eV (77%) too low, the 5 splittings on the surface 0.29 eV (31%) too low and the 3 recombinations 0.28 eV (22%) too high. In rev-vdW-DF2, 29 differences between them of over 0.2 eV (0.87 on average) were 58% off, and 86% had the right sign. So rev-vdW-DF2 missed our pass mark (0.2 eV and 25%, with differences under 50% off and 85% right in sign). RPBE met it. Trends between faces are barely tested. No measured case had a halogen, a precursor or a large ligand, or was on Mo or a silicide.", "A random 162 steps were searched again on PET-MAD alone, about three times as hard and from another seed. In rev-vdW-DF2 its top was over 0.1 eV lower (about 14% of a typical barrier) in 24, and that much higher in 11. Only 10 of the lower ones were converged saddles that lead to the products, and those were at most 0.5 eV lower.", "As a test of the program alone, VASP made r²SCAN+rVV10 single points on the same structures for 1099 steps of smaller fragments without spin. Its barriers differed from our DFT code's by a mean 0.004 eV (0.6% of their mean size), and by at most 0.03."], "outcome": "The top is a saddle that was converged on DFT's forces, with a negative curvature along its mode. DFT relaxations from its two sides gave the structures before and after it. Those could stop at 0.05 eV/Å, so either may be a shelf and no true minimum.", "top_above_the_reactants_eV": {"rev-vdW-DF2": 0.21, "r²SCAN+rVV10": 0.18, "optB88-vdW": 0.27, "RPBE": 0.32, "range": "0.14 eV, 57% of their mean size (0.09 eV without RPBE)"}, "reaction_energy_eV": {"rev-vdW-DF2": -0.69, "r²SCAN+rVV10": -0.79, "optB88-vdW": -0.6, "RPBE": -0.45, "range": "0.34 eV, 54% of their mean size (0.19 eV without RPBE)", "signs": "agree"}, "rates": {"about": "By transition-state theory, at kT/h over the highest in free energy of the top and the two sides, with no tunnelling, diffusion or count of equivalent paths. Where two fragments meet, a constant is per site, and is to be multiplied by both coverages. The adsorbate's atoms vibrate harmonically on a rigid slab, with imaginary modes and those under 50 cm⁻¹ raised to that, which understates the entropy of what is loosely bound.", "°C": [200, 300, 400], "forward": {"rev-vdW-DF2_zero_point_change_to_the_top_eV": -0.08, "rev-vdW-DF2_prefactor_over_the_top_at_300_°C_per_s": "4.5e+12", "log10_rate_constant_per_s": {"rev-vdW-DF2": [11.2, 11.5, 11.7], "r²SCAN+rVV10": [11.5, 11.8, 11.9], "optB88-vdW": [10.6, 11.0, 11.3], "RPBE": [10.0, 10.5, 10.9], "range": [1.5, 1.3, 1.0], "range_without_RPBE": [0.9, 0.8, 0.6]}}, "backward": {"rev-vdW-DF2_zero_point_change_to_the_top_eV": 0.06, "rev-vdW-DF2_prefactor_over_the_top_at_300_°C_per_s": "1.8e+13", "log10_rate_constant_per_s": {"rev-vdW-DF2": [3.0, 4.8, 6.1], "r²SCAN+rVV10": [2.2, 4.2, 5.6], "optB88-vdW": [3.3, 5.1, 6.3], "RPBE": [4.4, 6.0, 7.1], "range": [2.2, 1.8, 1.5], "range_without_RPBE": [1.1, 0.9, 0.7]}}}, "in_rev-vdW-DF2": {"apart": {"cyclo[CH2CH2CH2CH2CH]*": "C to 1 Ir", "cyclo[CH2CH2CH2CHCH]*": "C to 1 Ir (×2)", "H*": "H to 2 Ir"}, "along_the_path": {"before": {"eV_against_the_top_on_the_structures_mesh": -0.19, "parting_C12–H14_Å": 1.15, "bonded": "C to 1 Ir; H to 1 Ir"}, "top": {"eV_against_the_top_on_the_structures_mesh": 0.0, "parting_C12–H14_Å": 1.47, "bonded": "C to 1 Ir (×2); H to 1 Ir"}, "after": {"eV_against_the_top_on_the_structures_mesh": -0.54, "parting_C12–H14_Å": 2.48, "bonded": "C to 1 Ir (×2); H to 2 Ir"}}, "at_the_top": {"bonds_to_the_slab_Å": {"C1–Ir(s)": [2.14], "C12–Ir(s)": [2.39], "H14–Ir(s)": [1.71]}, "own_bonds_Å": {"C1–C3": 1.54, "C3–C6": 1.53, "C6–C9": 1.53, "C1–C12": 1.51, "C9–C12": 1.55}, "bader_charge_e": 0.02, "bader_charges_e": {"C1": -0.1, "C3": 0.04, "C6": 0.03, "C9": 0.04, "C12": -0.11}, "work_function_eV": {"clean": 5.81, "with_it": 4.93}, "d_band_centre_of_the_bonded_atoms_when_clean_eV": -2.02, "largest_move_of_a_slab_atom_Å": 0.09, "wavenumbers_cm-1": "770i 51 70 109 162 237 288 354 456 539 582 717 817 833 857 878 894 949 985 993 1031 1052 1110 1136 1168 1207 1225 1262 1283 1291 1408 1415 1429 1756 2791 2897 2911 2917 2986 2986 2998 3015", "structure_Å": "C1 0.00 0.00 2.15; H2 0.22 1.07 2.33; C3 0.77 -0.95 3.08; H4 1.74 -1.27 2.68; H5 0.96 -0.42 4.03; C6 -0.20 -2.11 3.32; H7 -0.17 -2.81 2.46; H8 0.03 -2.70 4.22; C9 -1.57 -1.43 3.38; H10 -2.42 -2.11 3.23; H11 -1.70 -0.94 4.36; C12 -1.47 -0.28 2.33; H13 -2.11 0.58 2.56; H14 -2.06 -1.23 1.38; Ir(s) 0.47 -0.14 0.06; Ir(s) -2.26 -0.13 0.09"}}, "run_times": ["a search for a fragment's poses with the learned potential PET-MAD (94 atoms): 694 s on 16 vCPUs (Intel Xeon).", "a search for a step's saddles with the learned potential PET-MAD (94 atoms): 1,552 s on 16 vCPUs (Intel Xeon).", "rev-vdW-DF2 search for a saddle and its ends in our DFT code, with the learned potential PET-MAD choosing the steps (94 atoms): 1,211 s on 16 vCPUs (Intel Xeon).", "rev-vdW-DF2 relaxation of a slab in our DFT code (80 atoms): 58 s on 16 vCPUs (Intel Xeon).", "rev-vdW-DF2 single point on a slab in our DFT code, with a search for lower electronic states, 3 runs (80 to 94 atoms): 29 to 641 s each on 16 vCPUs (AMD EPYC).", "r²SCAN+rVV10 single point on a slab in our DFT code, with a search for lower electronic states, 2 runs (80 to 94 atoms): 193 to 228 s each on 16 vCPUs (AMD EPYC).", "optB88-vdW single point on a slab in our DFT code, with a search for lower electronic states, 2 runs (80 to 94 atoms): 49 to 179 s each on 16 vCPUs (AMD EPYC, Intel Xeon).", "RPBE single point on a slab in our DFT code, with a search for lower electronic states, 2 runs (80 to 94 atoms): 56 to 121 s each on 16 vCPUs (AMD EPYC).", "searches for saddles and their ends with a learned potential, and not DFT (94 atoms): 27 s on one shared H100.", "rev-vdW-DF2 force constants of an adsorbate by finite differences in our DFT code, 3 runs (94 atoms): 777 to 1,550 s each on 16 vCPUs (AMD EPYC, Intel Xeon)."]}